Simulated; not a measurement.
{"formula": "Fe7Al4Ge6", "space_group": "Im-3m", "property": "plasma frequency and Fermi velocity", "method": {"name": "r²SCAN", "program": "The DFT code and BoltzTraP2 26.3.1", "known_error": "In our tests on 28 metals, its plasma frequencies missed the measured ones by 13% in the median and were mostly too high, most of all in the magnets Fe and FeSn, at 1.7 and 2.6 times the measured."}, "notes": ["BoltzTraP2 interpolated the bands from 1661 irreducible k-points. The sums over the Fermi surface are at 300 K, without spin–orbit coupling. The plasma frequency is Drude's, unscreened. All electrons are taken to have one mean free path λ, which isn't calculated. Correlations that make electrons heavier are left out.", "These are the figures of the magnetic order that is given, and can change much with that order.", "The remaining notes are on the crystal's structure and ground state.", "r²SCAN puts the magnetic metals Cr, Fe and Co too low in energy beside many of their compounds, so one that has been made can seem unstable, most of all where that element is among its competing phases.", "r²SCAN can give a metal moments that are too large, or that the real one lacks, and can choose the wrong order."], "values": {"plasma_frequency_eV": 2.11, "rms_fermi_velocity_1e5_m_per_s": 2.66, "resistivity_times_mean_free_path_1e-16_ohm_m2": 38.6, "spin_polarisation_of_current_percent": 37}, "structure": {"cell": {"a": 7.698}, "sites": [["Fe", "2a", 0, 0, 0], ["Fe", "12d", 0.25, 0, 0.5], ["Al", "8c", 0.25, 0.25, 0.25], ["Ge", "12e", 0.3031, 0, 0]], "relaxed_in": "r²SCAN", "starting_structure": "a calculated one from the Alexandria database"}, "ground_state": {"method": "r²SCAN", "program": "dft", "energy_above_hull_meV_per_atom": 149, "magnetic_order": "ferrimagnetic"}, "notes_on_the_results": {"notes": ["The mean plasma frequency is 1.75 eV for the majority spin and 1.18 eV for the minority spin, which add in squares. In these sums the two spins have 0.05 and 0.28 states per eV and atom, with root-mean-square velocities of 5.80 and 1.61 × 10⁵ m/s. With one relaxation time, the current's spin polarisation is 37%, in favour of the majority spin."]}, "run_times": {"this_property": ["r²SCAN single point with band energies, 15 runs (17 atoms, 8×8×8 k-mesh, spin-polarised): from 13 s (bands at 20 k-points) to 63 s (bands at 320 k-points) on 16 vCPUs (AMD EPYC), summing to 10 min.", "BoltzTraP2, band interpolation and Boltzmann transport, 6 runs (17 atoms): from 7 s (12 bands, 20 irreducible k-points) to 55 s (15 bands, 1,661 irreducible k-points) on 4 vCPUs (AMD EPYC), summing to 1.7 min.", "Together these used 2.8 vCPU-hours."]}}